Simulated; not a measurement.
{"formula": "SrAuSb", "space_group": "P6_3/mmc", "property": "orbital make-up of the electronic states", "method": {"name": "r²SCAN+rVV10, with Löwdin's projections of the states", "program": "our DFT code", "known_error": "In our tests on 61 crystals, our DFT code and VASP agreed within 0.05 eV on a centre and 1 point on a share nine times in ten, but another choice of orbitals often changes a share by 10 to 60% of itself, and typically moves a centre by 0.1 eV, or by 0.3 for an early metal's d and 0.7 for a metal's p."}, "notes": ["Our DFT code projects the states on free atoms' orbitals, made orthogonal by Löwdin's method, and our own script averages over energy, so counts and shares are approximate.", "A shell's centre is the mean energy of the middle 80% of its filled states, over all its element's atoms, and its marks are the means around their 10% and 90% points. Its count includes its share of the bonds, so a formally empty shell has one too.", "Energies are from the Fermi level, and states are counted down to −12 eV, or −17 for Sb 5s and Sb 5p. A shell may have gaps between its marks, so its centre is a mean and needn't be a level. Weight in a distant band can pull a mark far out, and the centre too.", "Densities of states are of both spins, and are converged to about 5%, except beside narrow peaks and in dips. Those at the Fermi level are averaged over about 0.1 eV, so beside a steep edge they take in its tail.", "The rest of the states lies in shells that aren't named, such as most elements' outer s, or in no orbital, as between the atoms. Most metals' empty p shells aren't projected on, so their neighbours' counts and shares take in part of that weight.", "The empty d shell of Sr is projected on for the shares, and not for the counts.", "The d shell of Sr is wide enough to take in part of the neighbours' states, so its weight at the Fermi level can be too high.", "These states are calculated without spin–orbit coupling, which would split Au 5d and Sb 5p."], "caution": "The crystal's structure or ground state is in some doubt; see the notes after the results.", "structure": {"cell": {"a": 4.7, "c": 8.681}, "sites": [["Sr", "2a", 0, 0, 0], ["Au", "2c", "1/3", "2/3", 0.25], ["Sb", "2d", "1/3", "2/3", 0.75]], "relaxed_in": "r²SCAN+rVV10", "starting_structure": "a calculated one from the Open Quantum Materials Database"}, "values": {"filled_shells": {"Au 5d": {"electrons_per_atom": 9.8, "centre_eV": -5.34, "lower_mark_eV": -6.3, "upper_mark_eV": -4.1}, "Sb 5s": {"electrons_per_atom": 1.7, "centre_eV": -10.12, "lower_mark_eV": -10.9, "upper_mark_eV": -5.0}, "Sb 5p": {"electrons_per_atom": 4.4, "centre_eV": -3.18, "lower_mark_eV": -6.4, "upper_mark_eV": -1.4}}, "states_at_the_fermi_level_per_eV_per_atom": 0.028, "mean_states_per_eV_per_atom_in_ranges_from_the_fermi_level": {"−1.5 to 0 eV": 0.16, "−0.3 to 0 eV": 0.027, "0 to 0.3 eV": 0.045, "0 to 1.5 eV": 0.43}, "shares_at_the_fermi_level_percent": {"Sb 5p": 50, "Au 5d": 13, "Sr 4d": 13, "Sb 5s": 7, "the rest": 17}, "states_at_the_fermi_level_per_eV_per_atom_of_its_element": {"Sr 4d": 0.011, "Au 5d": 0.011, "Sb 5s": 0.006, "Sb 5p": 0.042}}, "ground_state": {"method": "r²SCAN+rVV10", "program": "our DFT code", "energy_above_hull_meV_per_atom": 0, "magnetic_order": "none"}, "notes_on_the_results": {"notes": ["Within 1.5 eV of the Fermi level the density of states, per eV and atom and averaged over about 0.1 eV, is highest (1.29) at the lower end of that range. Within 1.5 eV of the Fermi level it is lowest (0.013) at +0.05 eV.", "The remaining notes are on the crystal's structure and ground state.", "Learned potentials relaxed some other structures of this formula and put them higher, and DFT didn't calculate them, so one may still be lower."]}, "run_times": {"this_property": ["Our DFT code, r²SCAN+rVV10 single point with density of states, 2 runs (6 atoms, 324 k-points, 2,048-point k-mesh for the density of states): 14 to 17 s each on 16 vCPUs (AMD EPYC).", "Of these, the runs added for the analysis of the shells (methods run: r²SCAN+rVV10) used 3.7 vCPU-minutes.", "Of these, the runs added for the analysis of the Fermi level (methods run: r²SCAN+rVV10) used 4.5 vCPU-minutes.", "A calculation may also rest on runs that weren't added for it."]}}